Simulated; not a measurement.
{"formula": "Cs2HgNbCl6", "space_group": "C2/m", "property": "electric field gradients and quadrupole couplings", "method": {"name": "r²SCAN+rVV10", "program": "dft", "known_error": "These runs use the DFT code's usual PAW data, as the ground state did."}, "notes": ["The gradients are for atoms at rest. Vzz is the tensor's principal value of largest size. A coupling is the size of eQVzz/h, for the isotope's tabulated quadrupole moment Q (Stone, IAEA, INDC(NDS)-0833, 2021). A site's number counts its element's sites in the structure's order.", "Spin–orbit coupling is left out, which can move the gradients at and beside Hg. In our tests it moved some heavy elements' by next to nothing, and Bi's in Bi₂Se₃ by over half.", "We haven't compared a gradient at Hg with measurement, so the known error doesn't cover it.", "The gradients are those of the magnetic state, whose order, uneven filling of the orbitals or slight distortion can give a site a gradient or an asymmetry that the structure's symmetry forbids. Where it makes a site's atoms differ, the largest is given. An NQR line leaves out the hyperfine field of that order, which would split it.", "The remaining notes are on the crystal's structure and ground state.", "Without a U, the gap in r²SCAN+rVV10 of a compound with moments on an open d shell can be several times too narrow.", "r²SCAN+rVV10 can choose the wrong magnetic order, or give one to a crystal that really has none."], "caution": "The crystal's structure or ground state is in some doubt; see the notes after the results.", "values": {"sites": {"Cs1": {"Vzz_1e21_V_per_m2": 5.98, "asymmetry": 0.39, "isotope": "133Cs", "quadrupole_coupling_size_MHz": 0.496, "highest_NQR_line_MHz": 0.105}, "Cs2": {"Vzz_1e21_V_per_m2": 5.99, "asymmetry": 0.38, "isotope": "133Cs", "quadrupole_coupling_size_MHz": 0.497, "highest_NQR_line_MHz": 0.105}, "Hg": {"Vzz_1e21_V_per_m2": -4.96, "asymmetry": 0.2, "Vzz_axis": "at 34° to its shortest bond (to Cl)", "isotope": "201Hg", "quadrupole_coupling_size_MHz": 46.4, "highest_NQR_line_MHz": 23.4}, "Nb1": {"Vzz_1e21_V_per_m2": 14.2, "asymmetry": 0.09, "isotope": "93Nb", "quadrupole_coupling_size_MHz": 110, "highest_NQR_line_MHz": 18.3}, "Nb2": {"Vzz_1e21_V_per_m2": 13.7, "asymmetry": 0.07, "isotope": "93Nb", "quadrupole_coupling_size_MHz": 106, "highest_NQR_line_MHz": 17.7}, "Cl1": {"Vzz_1e21_V_per_m2": 7.84, "asymmetry": 0.5, "isotope": "35Cl", "quadrupole_coupling_size_MHz": 15.5, "highest_NQR_line_MHz": 8.06}, "Cl2": {"Vzz_1e21_V_per_m2": 7.62, "asymmetry": 0.56, "isotope": "35Cl", "quadrupole_coupling_size_MHz": 15.1, "highest_NQR_line_MHz": 7.92}, "Cl3": {"Vzz_1e21_V_per_m2": 7.16, "asymmetry": 0.37, "isotope": "35Cl", "quadrupole_coupling_size_MHz": 14.1, "highest_NQR_line_MHz": 7.23}, "Cl4": {"Vzz_1e21_V_per_m2": 6.92, "asymmetry": 0.34, "isotope": "35Cl", "quadrupole_coupling_size_MHz": 13.7, "highest_NQR_line_MHz": 6.96}}}, "structure": {"cell": {"a": 12.533, "b": 7.063, "c": 17.725, "beta": 106}, "sites": [["Cs", "4i", 0.1337, 0, 0.4105], ["Cs", "4i", 0.2968, 0, 0.9115], ["Hg", "4i", 0.4181, 0, 0.2455], ["Nb", "2a", 0, 0, 0], ["Nb", "2d", 0, 0.5, 0.5], ["Cl", "4i", 0.1932, 0, 0.0789], ["Cl", "4i", 0.368, 0, 0.579], ["Cl", "8j", 0.0444, 0.24, 0.9162], ["Cl", "8j", 0.1099, 0.2598, 0.5837]], "relaxed_in": "r²SCAN+rVV10", "starting_structure": "a calculated one from the Alexandria database"}, "ground_state": {"method": "r²SCAN+rVV10", "program": "dft", "energy_above_hull_meV_per_atom": 114, "magnetic_order": "ferromagnetic", "kind_of_order_is_decided_in_this_method": false}, "notes_on_the_results": {"notes": ["The remaining notes are on the crystal's structure and ground state.", "The crystal's relaxation began in space group R-3m with 20 atoms in the primitive cell, and didn't keep that symmetry.", "The crystal's strongest bonds, judged by their lengths, formed layers before its relaxation, and now form a three-dimensional network.", "The magnetic order is undecided, since the lowest states are too close to rank with confidence. The spins lie 7.1 Å or more apart and hardly couple, so they would be paramagnetic at all but the lowest temperatures."]}, "run_times": {"this_property": ["r²SCAN+rVV10 single point with electric field gradients (20 atoms, 54 k-points, spin-polarised): 43 s on 16 vCPUs (Intel Xeon)."]}}